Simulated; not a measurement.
{"formula": "Zn5TeSe4", "space_group": "I-4m2", "property": "piezoelectric response", "method": {"name": "r²SCAN, from the Berry phases and stresses of strained cells, the Born charges and the vibrations at Γ, at 0 K", "program": "dft", "known_error": "In our tests of r²SCAN on three crystals like wurtzite, d₃₃ was 2 to 20% from the measured one, and a soft crystal's coefficients, or those whose electrons' and atoms' parts largely cancel, can be much further off."}, "notes": ["The coefficients are the independent ones of one domain, in Voigt's notation, with x along a and y in the plane of a and b. e is for a held strain, and d for a free crystal.", "The values leave out spin–orbit coupling.", "The remaining notes are on the crystal's structure and ground state.", "The gap in r²SCAN is typically 20 to 30% too narrow, by our tests.", "With spin–orbit coupling a gap in r²SCAN is usually too narrow, so it needn't be nearer the real one than the gap without."], "caution": "Some of these results are doubtful; see the notes after them.", "structure": {"cell": {"a": 4.078, "c": 28.681}, "sites": [["Zn", "2a", 0, 0, 0], ["Zn", "4e", 0, 0, 0.1937], ["Zn", "4e", 0, 0, 0.4033], ["Te", "2c", 0, 0.5, 0.25], ["Se", "4f", 0, 0.5, 0.0483], ["Se", "4f", 0, 0.5, 0.6451]], "relaxed_in": "r²SCAN", "starting_structure": "a calculated one from the Materials Project"}, "values": {"largest_longitudinal_e_C_per_m2": 0.04, "largest_longitudinal_d_pC_per_N": 0.4, "largest_shear_d_pC_per_N": 0.9, "size_of_hydrostatic_d_pC_per_N": 0.0, "largest_longitudinal_g_mV_m_per_N": 5.2, "largest_thickness_coupling_k2_percent": 0.0, "largest_shear_thickness_coupling_k2_percent": 0.0, "largest_clamped_film_e31f_C_per_m2": 0.04, "largest_harvesting_figure_GPa": 0.0, "e_C_per_m2": {"e15": 0.03, "e31": 0.04}, "d_pC_per_N": {"d15": 0.7, "d31": 0.5}, "elastic_constants_GPa": {"C11": 108, "C12": 28.3, "C13": 49.6, "C33": 84.5, "C44": 39.0, "C66": 18.5}}, "ground_state": {"method": "r²SCAN", "program": "dft", "energy_above_hull_meV_per_atom": 15, "magnetic_order": "none"}, "notes_on_the_results": {"notes": ["The longitudinal e is largest in size along (x, y, z) = (0.82, 0.00, 0.58), at +0.04 C/m². Of that, +0.80 comes from the electrons with the atoms held, and −0.76 from the atoms' shifts.", "A plate's most nearly longitudinal thickness vibration has a coupling k² of under 0.1%, however the plate is cut. A shear thickness vibration's k² is under 0.1% in any cut.", "In a film that its substrate holds in the plane, the transverse coefficient e₃₁,f, which is the charge on its faces for a stretch in the plane, is up to 0.04 C/m² in size, with the film's normal along c. The harvesting figure e₃₁,f²/ε is under 0.1 GPa.", "In size, the largest longitudinal d is 0.4 pC/N, along (x, y, z) = (0.82, 0.00, 0.58). The largest voltage coefficient g of a plate with electrodes on its faces, which is d over the free crystal's permittivity, both along its normal, is 5.2 mV m/N, along (x, y, z) = (0.82, 0.00, 0.58). The largest shear coefficient of any cut is 0.9 pC/N in size, with the field along c, and the shear in the plane normal to the field. The crystal isn't polar, so an equal pressure on all sides gives no polarisation.", "No total e here reaches 0.1 C/m², and two programs' values can differ by 0.02 C/m², so e and the figures that follow from it are rough."]}, "run_times": {"this_property": ["r²SCAN DFPT Γ-point phonons, permittivity and Born charges with their ground state (10 atoms, 81 k-points, 392-point k-mesh for the density and further k-points of its own for the field's response): 68 s on 16 vCPUs (AMD EPYC).", "r²SCAN single point with Berry-phase polarisation, 5 runs (10 atoms, 8×8×8 k-mesh): 44 s to 2.2 min each on 16 vCPUs, summing to 6.7 min.", "Together these used 2.1 vCPU-hours."]}}